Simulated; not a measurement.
{"formula": "Cs2MoS4", "space_group": "Pnma", "property": "infrared spectrum", "method": {"name": "r²SCAN+rVV10, from the harmonic vibrations at Γ and the Born charges, with the response to a field in r²SCAN", "program": "dft", "known_error": "In our tests of r²SCAN on 200 measured infrared and Raman lines of 41 crystals, half of the frequencies were within 1.6% and nine in ten within 7%, soft ones worst, but no intensity was compared with a measurement."}, "notes": ["By symmetry, the optical modes are 13Ag + 8B1g + 13B2g + 8B3g, seen in Raman spectra alone; 12B1u + 7B2u + 12B3u, seen in infrared spectra alone; and 8Au, seen in neither.", "Only a few kinds of bond are examined in naming a mode's motion, so it may also stretch others.", "The lines are at their harmonic, transverse frequencies. Stability away from Γ wasn't calculated. Intensities are areas, averaged over directions and for a mole of the formula as it's written. A relative one has the largest as 100, and is null where symmetry forbids the line. Brackets give the direction of the field that is absorbed. Only the main shares of the kinetic energy are given.", "The remaining notes are on the crystal's structure and ground state.", "The gap in r²SCAN+rVV10 is typically 20 to 30% too narrow, by our tests."], "structure": {"cell": {"a": 10.013, "b": 7.2, "c": 12.705}, "sites": [["Cs", "4c", 0.0377, 0.25, 0.168], ["Cs", "4c", 0.3405, 0.25, 0.8962], ["Mo", "4c", 0.2507, 0.25, 0.5786], ["S", "4c", 0.209, 0.25, 0.4097], ["S", "4c", 0.467, 0.25, 0.6073], ["S", "8d", 0.1611, 0.0034, 0.6492]], "relaxed_in": "r²SCAN+rVV10", "starting_structure": "a measured one from the Crystallography Open Database"}, "values": {"infrared_active_lines": 31, "strongest_line_cm-1": 484, "its_intensity_km_per_mol": 398, "total_intensity_km_per_mol": 1281, "highest_polar_longitudinal_frequency_cm-1": 509, "lines": [{"frequency_cm-1": 24, "symmetry": "Ag", "relative_intensity": null, "raman_active": true, "kinetic_energy": "Cs 60%, S 28%"}, {"frequency_cm-1": 31, "symmetry": "Au", "relative_intensity": null, "raman_active": false, "kinetic_energy": "Cs 55%, S 27%, Mo 18%"}, {"frequency_cm-1": 31, "symmetry": "B1g", "relative_intensity": null, "raman_active": true, "kinetic_energy": "Cs 47%, S 30%, Mo 23%"}, {"frequency_cm-1": 34, "symmetry": "B1u (∥ c)", "relative_intensity": 0, "raman_active": false, "kinetic_energy": "Cs 67%, S 19%"}, {"frequency_cm-1": 36, "symmetry": "B2g", "relative_intensity": null, "raman_active": true, "kinetic_energy": "Cs 66%, S 27%"}, {"frequency_cm-1": 38, "symmetry": "B3g", "relative_intensity": null, "raman_active": true, "kinetic_energy": "Cs 59%, S 24%, Mo 18%"}, {"frequency_cm-1": 41, "symmetry": "Ag", "relative_intensity": null, "raman_active": true, "kinetic_energy": "Cs 65%, S 20%, Mo 15%"}, {"frequency_cm-1": 47, "symmetry": "B3g", "relative_intensity": null, "raman_active": true, "kinetic_energy": "Cs 68%, S 32%"}, {"frequency_cm-1": 48, "symmetry": "B3u (∥ a)", "relative_intensity": 0, "raman_active": false, "kinetic_energy": "Cs 97%"}, {"frequency_cm-1": 48, "symmetry": "B1g", "relative_intensity": null, "raman_active": true, "kinetic_energy": "Cs 87%"}, {"frequency_cm-1": 48, "symmetry": "Au", "relative_intensity": null, "raman_active": false, "kinetic_energy": "Cs 81%, S 18%"}, {"frequency_cm-1": 49, "symmetry": "B2g", "relative_intensity": null, "raman_active": true, "kinetic_energy": "Cs 80%"}, {"frequency_cm-1": 50, "symmetry": "B2u (∥ b)", "relative_intensity": 0, "raman_active": false, "kinetic_energy": "Cs 66%, S 32%"}, {"frequency_cm-1": 52, "symmetry": "B2g", "relative_intensity": null, "raman_active": true, "kinetic_energy": "Cs 77%"}, {"frequency_cm-1": 53, "symmetry": "B1u (∥ c)", "relative_intensity": 0, "raman_active": false, "kinetic_energy": "Cs 89%"}, {"frequency_cm-1": 54, "symmetry": "B3u (∥ a)", "relative_intensity": 0, "raman_active": false, "kinetic_energy": "Cs 75%, S 19%"}, {"frequency_cm-1": 54, "symmetry": "Ag", "relative_intensity": null, "raman_active": true, "kinetic_energy": "Cs 94%"}, {"frequency_cm-1": 56, "symmetry": "Ag", "relative_intensity": null, "raman_active": true, "kinetic_energy": "Cs 74%, S 24%"}, {"frequency_cm-1": 62, "symmetry": "B3u (∥ a)", "relative_intensity": 0, "raman_active": false, "kinetic_energy": "Cs 95%"}, {"frequency_cm-1": 66, "symmetry": "B1u (∥ c)", "relative_intensity": 0, "raman_active": false, "kinetic_energy": "Cs 75%, S 19%"}, {"frequency_cm-1": 66, "symmetry": "B2u (∥ b)", "relative_intensity": 4, "raman_active": false, "kinetic_energy": "S 52%, Cs 44%"}, {"frequency_cm-1": 66, "symmetry": "B2g", "relative_intensity": null, "raman_active": true, "kinetic_energy": "Cs 84%"}, {"frequency_cm-1": 67, "symmetry": "B1g", "relative_intensity": null, "raman_active": true, "kinetic_energy": "S 63%, Cs 33%"}, {"frequency_cm-1": 68, "symmetry": "B3g", "relative_intensity": null, "raman_active": true, "kinetic_energy": "S 48%, Cs 44%"}, {"frequency_cm-1": 70, "symmetry": "Au", "relative_intensity": null, "raman_active": false, "kinetic_energy": "S 47%, Cs 42%"}, {"frequency_cm-1": 71, "symmetry": "Ag", "relative_intensity": null, "raman_active": true, "kinetic_energy": "S 37%, Cs 35%, Mo 28%", "motion": "shifts MoS₄ groups"}, {"frequency_cm-1": 73, "symmetry": "B3u (∥ a)", "relative_intensity": 1, "raman_active": false, "kinetic_energy": "S 46%, Mo 35%, Cs 18%", "motion": "shifts MoS₄ groups"}, {"frequency_cm-1": 73, "symmetry": "B1u (∥ c)", "relative_intensity": 8, "raman_active": false, "kinetic_energy": "S 47%, Cs 36%, Mo 17%"}, {"frequency_cm-1": 77, "symmetry": "B2g", "relative_intensity": null, "raman_active": true, "kinetic_energy": "S 44%, Mo 40%, Cs 17%", "motion": "shifts MoS₄ groups"}, {"frequency_cm-1": 79, "symmetry": "B3g", "relative_intensity": null, "raman_active": true, "kinetic_energy": "S 55%, Cs 28%, Mo 18%"}, {"frequency_cm-1": 82, "symmetry": "B2g", "relative_intensity": null, "raman_active": true, "kinetic_energy": "Cs 41%, S 40%, Mo 20%"}, {"frequency_cm-1": 83, "symmetry": "Au", "relative_intensity": null, "raman_active": false, "kinetic_energy": "S 79%", "motion": "turns MoS₄ groups"}, {"frequency_cm-1": 85, "symmetry": "B2u (∥ b)", "relative_intensity": 10, "raman_active": false, "kinetic_energy": "S 51%, Cs 32%, Mo 17%"}, {"frequency_cm-1": 86, "symmetry": "Ag", "relative_intensity": null, "raman_active": true, "kinetic_energy": "Cs 42%, S 30%, Mo 28%", "motion": "shifts MoS₄ groups"}, {"frequency_cm-1": 87, "symmetry": "B1g", "relative_intensity": null, "raman_active": true, "kinetic_energy": "S 55%, Cs 29%, Mo 16%"}, {"frequency_cm-1": 89, "symmetry": "B3u (∥ a)", "relative_intensity": 5, "raman_active": false, "kinetic_energy": "S 73%, Cs 16%", "motion": "turns MoS₄ groups"}, {"frequency_cm-1": 93, "symmetry": "Au", "relative_intensity": null, "raman_active": false, "kinetic_energy": "S 85%", "motion": "turns MoS₄ groups"}, {"frequency_cm-1": 93, "symmetry": "B1u (∥ c)", "relative_intensity": 0, "raman_active": false, "kinetic_energy": "Cs 47%, S 36%, Mo 17%"}, {"frequency_cm-1": 93, "symmetry": "B3g", "relative_intensity": null, "raman_active": true, "kinetic_energy": "S 98%", "motion": "turns MoS₄ groups"}, {"frequency_cm-1": 94, "symmetry": "B1u (∥ c)", "relative_intensity": 6, "raman_active": false, "kinetic_energy": "S 57%, Cs 32%"}, {"frequency_cm-1": 95, "symmetry": "B2u (∥ b)", "relative_intensity": 0, "raman_active": false, "kinetic_energy": "S 96%", "motion": "turns MoS₄ groups"}, {"frequency_cm-1": 97, "symmetry": "B1g", "relative_intensity": null, "raman_active": true, "kinetic_energy": "S 97%", "motion": "turns MoS₄ groups"}, {"frequency_cm-1": 98, "symmetry": "B3u (∥ a)", "relative_intensity": 7, "raman_active": false, "kinetic_energy": "Cs 42%, S 41%, Mo 16%"}, {"frequency_cm-1": 99, "symmetry": "Ag", "relative_intensity": null, "raman_active": true, "kinetic_energy": "S 68%, Cs 29%", "motion": "turns MoS₄ groups"}, {"frequency_cm-1": 100, "symmetry": "B2g", "relative_intensity": null, "raman_active": true, "kinetic_energy": "S 64%, Cs 34%", "motion": "turns MoS₄ groups"}, {"frequency_cm-1": 176, "symmetry": "Au", "relative_intensity": null, "raman_active": false, "kinetic_energy": "S 100%", "motion": "bends MoS₄ groups"}, {"frequency_cm-1": 176, "symmetry": "B2u (∥ b)", "relative_intensity": 0, "raman_active": false, "kinetic_energy": "S 99%", "motion": "bends MoS₄ groups"}, {"frequency_cm-1": 177, "symmetry": "B1g", "relative_intensity": null, "raman_active": true, "kinetic_energy": "S 99%", "motion": "bends MoS₄ groups"}, {"frequency_cm-1": 178, "symmetry": "B3u (∥ a)", "relative_intensity": 0, "raman_active": false, "kinetic_energy": "S 97%", "motion": "bends MoS₄ groups"}, {"frequency_cm-1": 178, "symmetry": "B3g", "relative_intensity": null, "raman_active": true, "kinetic_energy": "S 99%", "motion": "bends MoS₄ groups"}, {"frequency_cm-1": 179, "symmetry": "Ag", "relative_intensity": null, "raman_active": true, "kinetic_energy": "S 97%", "motion": "bends MoS₄ groups"}, {"frequency_cm-1": 179, "symmetry": "B1u (∥ c)", "relative_intensity": 0, "raman_active": false, "kinetic_energy": "S 98%", "motion": "bends MoS₄ groups"}, {"frequency_cm-1": 179, "symmetry": "B2g", "relative_intensity": null, "raman_active": true, "kinetic_energy": "S 98%", "motion": "bends MoS₄ groups"}, {"frequency_cm-1": 186, "symmetry": "Ag", "relative_intensity": null, "raman_active": true, "kinetic_energy": "S 78%, Mo 21%", "motion": "bends MoS₄ groups"}, {"frequency_cm-1": 187, "symmetry": "B3u (∥ a)", "relative_intensity": 0, "raman_active": false, "kinetic_energy": "S 77%, Mo 23%", "motion": "bends MoS₄ groups"}, {"frequency_cm-1": 188, "symmetry": "B1u (∥ c)", "relative_intensity": 0, "raman_active": false, "kinetic_energy": "S 77%, Mo 23%", "motion": "bends MoS₄ groups"}, {"frequency_cm-1": 188, "symmetry": "Au", "relative_intensity": null, "raman_active": false, "kinetic_energy": "S 78%, Mo 21%", "motion": "bends MoS₄ groups"}, {"frequency_cm-1": 188, "symmetry": "B1g", "relative_intensity": null, "raman_active": true, "kinetic_energy": "S 78%, Mo 22%", "motion": "bends MoS₄ groups"}, {"frequency_cm-1": 188, "symmetry": "B2u (∥ b)", "relative_intensity": 0, "raman_active": false, "kinetic_energy": "S 78%, Mo 22%", "motion": "bends MoS₄ groups"}, {"frequency_cm-1": 189, "symmetry": "B2g", "relative_intensity": null, "raman_active": true, "kinetic_energy": "S 78%, Mo 21%", "motion": "bends MoS₄ groups"}, {"frequency_cm-1": 190, "symmetry": "B3g", "relative_intensity": null, "raman_active": true, "kinetic_energy": "S 79%, Mo 21%", "motion": "bends MoS₄ groups"}, {"frequency_cm-1": 194, "symmetry": "B2g", "relative_intensity": null, "raman_active": true, "kinetic_energy": "S 83%, Mo 16%", "motion": "bends MoS₄ groups"}, {"frequency_cm-1": 194, "symmetry": "B3u (∥ a)", "relative_intensity": 0, "raman_active": false, "kinetic_energy": "S 84%, Mo 15%", "motion": "bends MoS₄ groups"}, {"frequency_cm-1": 195, "symmetry": "Ag", "relative_intensity": null, "raman_active": true, "kinetic_energy": "S 84%, Mo 16%", "motion": "bends MoS₄ groups"}, {"frequency_cm-1": 196, "symmetry": "B1u (∥ c)", "relative_intensity": 0, "raman_active": false, "kinetic_energy": "S 83%, Mo 17%", "motion": "bends MoS₄ groups"}, {"frequency_cm-1": 465, "symmetry": "B3u (∥ a)", "relative_intensity": 20, "raman_active": false, "kinetic_energy": "S 92%", "motion": "stretches Mo–S"}, {"frequency_cm-1": 465, "symmetry": "Ag", "relative_intensity": null, "raman_active": true, "kinetic_energy": "S 96%", "motion": "stretches Mo–S"}, {"frequency_cm-1": 466, "symmetry": "B2g", "relative_intensity": null, "raman_active": true, "kinetic_energy": "S 97%", "motion": "stretches Mo–S symmetrically"}, {"frequency_cm-1": 466, "symmetry": "B1u (∥ c)", "relative_intensity": 0, "raman_active": false, "kinetic_energy": "S 97%", "motion": "stretches Mo–S symmetrically"}, {"frequency_cm-1": 480, "symmetry": "B3u (∥ a)", "relative_intensity": 71, "raman_active": false, "kinetic_energy": "S 72%, Mo 28%", "motion": "stretches Mo–S antisymmetrically"}, {"frequency_cm-1": 481, "symmetry": "Ag", "relative_intensity": null, "raman_active": true, "kinetic_energy": "S 65%, Mo 35%", "motion": "stretches Mo–S antisymmetrically"}, {"frequency_cm-1": 483, "symmetry": "B1g", "relative_intensity": null, "raman_active": true, "kinetic_energy": "S 65%, Mo 35%", "motion": "stretches Mo–S antisymmetrically"}, {"frequency_cm-1": 484, "symmetry": "B2u (∥ b)", "relative_intensity": 100, "raman_active": false, "kinetic_energy": "S 65%, Mo 35%", "motion": "stretches Mo–S antisymmetrically"}, {"frequency_cm-1": 486, "symmetry": "B3g", "relative_intensity": null, "raman_active": true, "kinetic_energy": "S 65%, Mo 35%", "motion": "stretches Mo–S antisymmetrically"}, {"frequency_cm-1": 486, "symmetry": "B2g", "relative_intensity": null, "raman_active": true, "kinetic_energy": "S 67%, Mo 33%", "motion": "stretches Mo–S antisymmetrically"}, {"frequency_cm-1": 486, "symmetry": "B1u (∥ c)", "relative_intensity": 41, "raman_active": false, "kinetic_energy": "S 67%, Mo 33%", "motion": "stretches Mo–S antisymmetrically"}, {"frequency_cm-1": 487, "symmetry": "Au", "relative_intensity": null, "raman_active": false, "kinetic_energy": "S 65%, Mo 35%", "motion": "stretches Mo–S antisymmetrically"}, {"frequency_cm-1": 488, "symmetry": "Ag", "relative_intensity": null, "raman_active": true, "kinetic_energy": "S 69%, Mo 31%", "motion": "stretches Mo–S antisymmetrically"}, {"frequency_cm-1": 492, "symmetry": "B1u (∥ c)", "relative_intensity": 44, "raman_active": false, "kinetic_energy": "S 67%, Mo 33%", "motion": "stretches Mo–S antisymmetrically"}, {"frequency_cm-1": 497, "symmetry": "B2g", "relative_intensity": null, "raman_active": true, "kinetic_energy": "S 68%, Mo 32%", "motion": "stretches Mo–S antisymmetrically"}, {"frequency_cm-1": 509, "symmetry": "B3u (∥ a)", "relative_intensity": 0, "raman_active": false, "kinetic_energy": "S 67%, Mo 33%", "motion": "stretches Mo–S antisymmetrically"}]}, "ground_state": {"method": "r²SCAN+rVV10", "program": "dft", "energy_above_hull_meV_per_atom": 0, "magnetic_order": "none"}, "notes_on_the_results": {"notes": ["The Born charges, as means over directions and each element's atoms, are 1.36 for Cs, 2.42 for Mo and −1.29 for S. A line's dipole needn't follow from the mean Born charges, since their principal values run from −2.81 to −0.49 for S."]}, "run_times": {"this_property": ["r²SCAN+rVV10 finite-difference Γ-point phonons with their ground state (28 atoms, 24 k-points): 13 s on one H100 GPU.", "r²SCAN DFPT permittivity and Born charges with their ground state (28 atoms, 24 k-points, further k-points of its own for the field's response): 5.9 min on 4 vCPUs (Intel Xeon Platinum 8375C).", "Together these used 24 vCPU-minutes and 13 s of an H100."]}}